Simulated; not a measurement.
{"formula": "FeGaO3", "space_group": "P1", "property": "relaxed structure and formation energy", "method": {"name": "r²SCAN+U (U = 2.5 eV on Fe)", "program": "dft", "known_error": "On oxides and halides with a U in our tests, it missed measured formation enthalpies by 0.03 eV per atom and volumes by 1% on average. Its competing phases and elements may have used any of our builds. Put on one zero, their energies agreed within 0.13 meV per atom in nine of ten, but about one magnetic run in fifty ended in another state."}, "notes": ["A learned potential took the relaxation's first steps, and DFT finished it. No distortion of lower symmetry was looked for, except any that an order of spins or orbitals brings, so the crystal may be unstable against one.", "The hull is built from a list of measured and predicted phases of these elements, in the same method. Most of those were relaxed by a learned potential and then loosely by DFT, which in a few left the potential's cell as it was.", "The energies of the metals with a U, and of O₂, F₂ and Cl₂, each have a shift that is fitted to measured formation enthalpies.", "A label such as Fe1 counts that element's sites, in the structure's order.", "The formation energy is relative to Fe's fitted energy, α-Ga and O₂'s fitted energy.", "In our tests on oxides, the gap in r²SCAN with a U missed measured ones by 0.5 eV on average, and was about as often too wide as too narrow.", "r²SCAN+U can choose the wrong magnetic order, or give one to a crystal that really has none."], "values": {"formation_energy_eV_per_atom": -1.924, "energy_above_hull_meV_per_atom": 15, "band_gap_eV": 2.54, "gap_is_direct": true, "least_direct_gap_eV": 2.54, "density_g_per_cm3": 5.51, "volume_Å3_per_atom": 10.46, "magnetic_order": "ferrimagnetic", "kind_of_order_is_decided_in_this_method": true, "net_moment_μB_per_formula_unit": 0.0, "dimensions_of_bonding": 3, "is_polar": true, "nearest_neighbours_Å": {"Ga–O": 1.82, "Fe–O": 1.88}, "neighbours": {"Fe1, Fe3, Fe4, Fe5, Fe6 and Fe7": "6 O at 1.88 to 2.35 Å [FeO₆ octahedron, uneven bonds, angles 75 to 103°]", "Fe2": "6 O at 1.91 to 2.07 Å [FeO₆ octahedron, angles 80 to 100°]", "Fe8": "6 O (5 at 1.90 to 2.11 and 1 at 2.39 Å) [FeO₆ octahedron, uneven bonds, angles 75 to 101°]", "Ga1, Ga2, Ga6 and Ga7": "4 O at 1.82 to 1.86 Å [GaO₄ tetrahedron, angles 104 to 117°]", "Ga3, Ga4 and Ga8": "6 O at 1.89 to 2.05 Å [GaO₆ octahedron, angles 82 to 99°]", "Ga5": "6 O (5 at 1.87 to 2.08 and 1 at 2.34 Å)", "O1, O10, O11 and O13": "1 Ga at 1.87 to 1.90 Å and 2 Fe at 1.90 to 1.96 Å", "O2, O15 and O24": "3 Fe at 1.88 to 1.95 Å", "O3 and O14": "3 Ga at 1.86 to 2.03 Å and 1 Fe at 2.13 to 2.14 Å", "O4": "1 Ga at 2.02 Å and 4 Fe at 2.03 to 2.34 Å", "O5, O7 and O20": "2 Ga at 1.82 to 1.85 Å and 1 Fe at 1.98 to 1.99 Å", "O6, O8, O18, O19 and O23": "2 Ga at 1.84 to 2.03 Å and 2 Fe at 2.05 to 2.12 Å", "O9 and O21": "2 Ga at 1.97 to 2.03 Å and 3 Fe at 2.12 to 2.35 Å", "O12": "3 Ga (1 at 1.86, 1 at 2.05 and 1 at 2.08 Å) and 1 Fe at 2.06 Å", "O16": "2 Ga at 1.97 and 2.34 Å and 3 Fe (1 at 2.04, 1 at 2.08 and 1 at 2.39 Å)", "O17": "3 Ga (1 at 1.83, 1 at 1.86 and 1 at 1.95 Å)", "O22": "2 Fe at 1.91 Å and 1 Ga at 1.91 Å"}, "shortest_distances_of_other_pairs_Å": {"Fe–Ga": 2.97, "Ga–Ga": 2.98, "Fe–Fe": 3.05}, "lowest_mixture_of_other_formulas": [{"formula": "Fe2O3", "space_group": "R-3c", "share_of_atoms": 0.5, "formation_energy_eV_per_atom": -1.703, "structure_is_from": "the Materials Project"}, {"formula": "Ga2O3", "space_group": "C2/m", "share_of_atoms": 0.5, "formation_energy_eV_per_atom": -2.176, "structure_is_from": "the Materials Project"}], "energy_above_that_mixture_meV_per_atom": 15}, "measured": ["Measured on GaFeO3 (Pna21): band gap 2.7 eV (approximate value, photocatalyst sample).", "Measured on GaFeO3 (rhombohedral, R3c): band gap 2.26 eV (film, nanostructure, UV-vis absorption).", "Measured on GaFeO3 (orthorhombic Pna21): band gap 2.2 eV (powder, 300 K, UV-vis diffuse reflectance).", "Measured on GaFeO3 (phase not stated): density 5.53 g/cm³ (Ga(2-x)Fe(x)O3 with x about 1, orthorhombic).", "Measured on GaFeO3 (orthorhombic, Pna21): density 5.53 g/cm³ (single crystal, X-ray density, Ga(2-x)Fe(x)O3 with x near 1, X-ray diffraction).", "Measured on GaFeO3 (orthorhombic Pc2_1n, Pna21): saturation moment per atom 0.09 μB (ceramic, 5 K, vibrating sample magnetometry)."], "structure": {"cell": {"a": 5.087, "b": 8.743, "c": 9.407, "alpha": 89.85, "beta": 89.83, "gamma": 89.88}, "sites": [["Fe", "1a", 0, 0, 0], ["Fe", "1a", -0.0009, 0.3124, 0.2233], ["Fe", "1a", 0.0164, 0.6845, 0.2131], ["Fe", "1a", 0.3635, 0.6221, 0.7138], ["Fe", "1a", 0.3792, 0.3068, 0.4996], ["Fe", "1a", 0.5023, 0.8062, 0.0004], ["Fe", "1a", 0.8628, 0.1855, 0.7126], ["Fe", "1a", 0.8794, 0.5032, 0.5009], ["Ga", "1a", 0.0147, 1.0001, 0.416], ["Ga", "1a", 0.3651, 0.3047, 0.917], ["Ga", "1a", 0.3734, 0.9925, 0.7241], ["Ga", "1a", 0.5035, 0.4922, 0.2249], ["Ga", "1a", 0.5108, 0.1202, 0.2141], ["Ga", "1a", 0.5149, 0.8071, 0.4161], ["Ga", "1a", 0.8633, 0.5011, 0.9162], ["Ga", "1a", 0.8736, 0.8155, 0.7242], ["O", "1a", 0.0326, 0.6544, 0.6194], ["O", "1a", 0.0316, 0.3216, 0.5875], ["O", "1a", 0.0353, 0.9914, 0.6134], ["O", "1a", 0.1716, 0.4772, 0.3432], ["O", "1a", 0.1747, 0.8217, 0.3571], ["O", "1a", 0.175, 0.1418, 0.8482], ["O", "1a", 0.2039, 0.4833, 0.8574], ["O", "1a", 0.2127, 0.1613, 0.3475], ["O", "1a", 0.2083, 0.8316, 0.8408], ["O", "1a", 0.3442, 0.9836, 0.0908], ["O", "1a", 0.3465, 0.6515, 0.1178], ["O", "1a", 0.3507, 0.3115, 0.1148], ["O", "1a", 0.5318, 0.1535, 0.6187], ["O", "1a", 0.5366, 0.8168, 0.6134], ["O", "1a", 0.5333, 0.4852, 0.5901], ["O", "1a", 0.6656, 0.3304, 0.3424], ["O", "1a", 0.6749, 0.9859, 0.3542], ["O", "1a", 0.6756, 0.6657, 0.8479], ["O", "1a", 0.7025, 0.6418, 0.3486], ["O", "1a", 0.7043, 0.3229, 0.8565], ["O", "1a", 0.7079, 0.9754, 0.8409], ["O", "1a", 0.8396, 0.1505, 0.119], ["O", "1a", 0.8407, 0.4934, 0.1133], ["O", "1a", 0.8464, 0.8209, 0.0893]], "relaxed_in": "r²SCAN+U (U = 2.5 eV on Fe)", "before_relaxation": {"source": "a calculated one from the Materials Project", "space_group": "P1", "cell": {"a": 5.165, "b": 8.86, "c": 9.532, "alpha": 89.96, "beta": 89.89, "gamma": 89.93}, "sites": [["Fe", "1a", 0, 0, 0], ["Fe", "1a", 0.0003, 0.3123, 0.2245], ["Fe", "1a", 0.0115, 0.6828, 0.2149], ["Fe", "1a", 0.3635, 0.6212, 0.715], ["Fe", "1a", 0.379, 0.3034, 0.5], ["Fe", "1a", 0.498, 0.805, 0.0004], ["Fe", "1a", 0.8635, 0.1822, 0.7154], ["Fe", "1a", 0.878, 0.5003, 0.4996], ["Ga", "1a", 0.0123, 0.9988, 0.4161], ["Ga", "1a", 0.3649, 0.3045, 0.9172], ["Ga", "1a", 0.3737, 0.9909, 0.7232], ["Ga", "1a", 0.501, 0.4911, 0.2237], ["Ga", "1a", 0.5109, 0.1181, 0.214], ["Ga", "1a", 0.5116, 0.8055, 0.416], ["Ga", "1a", 0.8633, 0.5, 0.9164], ["Ga", "1a", 0.8732, 0.8133, 0.7232], ["O", "1a", 0.032, 0.6539, 0.6202], ["O", "1a", 0.0333, 0.3203, 0.5872], ["O", "1a", 0.0341, 0.9913, 0.6138], ["O", "1a", 0.1667, 0.4775, 0.3426], ["O", "1a", 0.1724, 0.8206, 0.3569], ["O", "1a", 0.1743, 0.141, 0.8495], ["O", "1a", 0.2031, 0.4824, 0.8574], ["O", "1a", 0.2107, 0.1598, 0.348], ["O", "1a", 0.2129, 0.8304, 0.841], ["O", "1a", 0.3417, 0.9826, 0.0903], ["O", "1a", 0.3428, 0.6495, 0.1187], ["O", "1a", 0.3448, 0.3101, 0.1149], ["O", "1a", 0.532, 0.1499, 0.6201], ["O", "1a", 0.534, 0.8129, 0.6137], ["O", "1a", 0.5346, 0.4821, 0.5894], ["O", "1a", 0.6618, 0.3293, 0.3413], ["O", "1a", 0.6727, 0.9839, 0.3557], ["O", "1a", 0.6738, 0.664, 0.8486], ["O", "1a", 0.7008, 0.6409, 0.349], ["O", "1a", 0.7036, 0.3215, 0.8571], ["O", "1a", 0.7132, 0.9754, 0.8396], ["O", "1a", 0.8358, 0.1498, 0.1204], ["O", "1a", 0.8403, 0.4929, 0.1137], ["O", "1a", 0.8418, 0.822, 0.0883]]}}, "notes_on_the_results": {"notes": ["Through its 6 O, each Fe shares edges with 1 to 4 Fe and 1 to 4 Ga, and corners with 2 to 5 Fe (Fe–O–Fe 122 to 168°) and 2 to 4 Ga. Through its 4 to 6 O, each Ga shares edges with 0 to 6 Fe and 0 to 2 Ga, and corners with 2 to 6 Fe and 3 to 6 Ga (Ga–O–Ga 112 to 125°).", "Another structure of this formula, one from the Materials Project in space group Pna2_1, lies 5 meV per atom below the crystal. That structure has a formation energy of −1.930 eV per atom and 10.5 Å³ per atom, and is listed with 40 atoms in its primitive cell. On its own mesh of k-points, that structure's gap is 2.6 eV in r²SCAN+U (a full calculation may find another magnetic order, and a gap that differs by about 1 eV). The Materials Project or the COD lists a sample in that space group.", "Its opposed Fe moments are equal, as in an antiferromagnet, and it counts as ferrimagnetic only because no symmetry relates their sites.", "Occupations of the d shells' natural orbitals, out of 1 for each spin, with U = 2.5 eV on Fe: Fe1, majority 1.00 × 3, 0.99 × 2 and minority 0.25, 0.24, 0.11, 0.10, 0.09; Fe2, majority 1.00 × 3, 0.99 × 2 and minority 0.29, 0.25, 0.11, 0.08, 0.06; Fe3, majority 1.00 × 3, 0.99 × 2 and minority 0.26, 0.23, 0.12, 0.11, 0.09; Fe4, majority 1.00 × 3, 0.99 × 2 and minority 0.26, 0.23, 0.12, 0.11, 0.09. Other sites are left out.", "The band gap is direct, at Γ. Both edges of the gap belong to the spin of the positive moments. The conduction bands are as low at the zone-boundary point k = (0.5, 0.5, 0), to within 0.01 eV. Here k is in the reciprocal axes of the conventional cell."]}, "run_times": {"relaxation_and_ground_state": ["The learned potential PET-OMat, first guess at the structure, which DFT may not use (40 atoms): 11 s on 4 vCPUs (Intel Xeon).", "r²SCAN+U single point, 55 runs: from 20 s (40 atoms, 24 k-points, spin-polarised, light settings) to 3.9 min (40 atoms, 90 k-points, spin-polarised) on 16 vCPUs, summing to 50 min.", "r²SCAN+U relaxation, 5 runs (spin-polarised): from 69 s (40 atoms, 24 k-points, 5 steps) to 2.9 min (80 atoms, 12 k-points, 6 steps) on 16 vCPUs (Intel Xeon), summing to 8.8 min.", "r²SCAN+U single point with band energies, 2 runs (40 atoms, 90 k-points, spin-polarised): 3.1 min (bands at 14 k-points) and 3.8 min (bands at 70 k-points) on 16 vCPUs (Intel Xeon).", "Together these used 18 vCPU-hours."]}}